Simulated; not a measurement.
{"what": "Modifying a surface, as before an etch: OH replaced by Cl, on hydroxylated monoclinic ZrO₂(-111), with 4.5 bridging OH per nm²", "coverage": "4 exchanges in the cell, which is 3.0 per nm², or 4/3 for each (1×1) cell of the unreconstructed face", "series": "The coverage changes, through 1, 2, 4 and 6 in the cell.", "method": "Plane-wave PAW DFT in our DFT code, with a smooth cutoff centred on 570 eV, a Γ-centred 2×2 mesh, a dipole correction, and Gaussian smearing of 0.02 eV, extrapolated to zero. Slabs and gases were relaxed in r²SCAN+rVV10. RPBE, rev-vdW-DF2 and HSE06 are single points on the r²SCAN+rVV10 structures and lattice, and of those only rev-vdW-DF2 has dispersion. The cell keeps the untreated lattice, so a modified layer can be strained. Energies have no zero-point, thermal or spin–orbit terms, and none is a barrier. Each slab's energy had a search for lower electronic states, spin-polarised ones included (a lighter one in HSE06). Each gas is the lowest of a few shapes, in each functional's own lowest spin, which needn't be the measured ground state.", "starting_surface": "Zr₃₆H₁₂O₇₈, over 133.1 Å². The slab was cut from the bulk crystal, with 3 trilayers, of which the lowest is held. Water was split on it, at places that were sought with the learned potential PET-MAD and ranked in r²SCAN+rVV10. Its back has the same ending, which is held too. Every OH bridges two Zr, whereas half of those on the like face of HfO₂ are terminal, so the two differ in their sites as well as their cation.", "search": "Basin hopping with short anneals, on the learned potentials PET-MAD-XS and PET-MAD-S (1.6), which have no spin, tried 5,745 structures, with the added atoms on the surface, in its bonds and beneath it. The lowest structures on like materials and with other added elements were also tried here, first on a learned potential. The surface's own atoms could move, but none was added or lost beyond the exchange, which fixes only the net composition. A structure didn't count if a molecule had come off (but for a hydride that hydrogen bonds hold), if two like added atoms had bonded, if one lay among the held atoms, or if it stood over 6 Å above the starting top. DFT calculated 16 of them and relaxed 11, with PET-MAD-S choosing the optimiser's steps. The lowest in this cell needn't be the real surface's form, nor one that it can reach.", "known_errors": "This surface's values haven't been checked against measurements. On elemental metals, r²SCAN+rVV10 overbound 14 measured adatoms by a mean 12% of their bonds (0.41 eV), and RPBE erred by 5%. Against nine measured enthalpies of reactions among main-group gases, the bare electronic energies were off by a mean 2% (0.16 eV) in r²SCAN+rVV10, 8% in RPBE, 5% in rev-vdW-DF2 and 2% in HSE06. Against four of tungsten's fluorides, which also lack spin–orbit coupling, r²SCAN+rVV10 overbound by a mean 7% (0.9 eV). Removal energies haven't been checked against measurements, and aren't etch rates. They can jump by several eV between coverages, with how well the hole heals. Of about 1,600 whose remaining atoms another calculation also reached, a fifth were over 10% lower with the rest in its lowest known form. RPBE's removal energies can be far below the others'. In one test each on Si, TiN and HfO₂, relaxing the slabs in RPBE at its own volume raised them by 1, 5 and 19% (up to 0.65 eV), which closed under a fifth of that difference. A second search, twice as hard and from another seed, ended over 0.05 eV a cell above or below the first in 3 of 78 plain overlayers, and in 33 of 76 rebuilt layers. Those 33 differed by a median 3% of the mean reaction energy (0.04 eV), and four by over 10%. On the same structures and one k-point, VASP differed from our DFT code by a mean 0.7% in both 173 reaction energies (0.01 eV) and 100 removal energies (0.03 eV).", "lowest_structure_in_r²SCAN+rVV10": "The added atoms lie on the surface, and break none of its back bonds.", "reaction_energies_eV (negative is downhill)": [{"reaction": "OH(surface) + HCl(g) → Cl(surface) + H₂O(g)", "mean_from_the_starting_surface": {"r²SCAN+rVV10": -0.49, "RPBE": -0.38, "rev-vdW-DF2": -0.44, "HSE06": -0.49}, "methods_on_its_sign": "they agree", "mean_from_2_to_4_in_the_cell": {"r²SCAN+rVV10": -0.35, "RPBE": -0.24, "rev-vdW-DF2": -0.31, "HSE06": -0.35}}, {"reaction": "OH(surface) + 1/2 Cl₂(g) → Cl(surface) + 1/2 O₂(g) + 1/2 H₂(g)", "mean_from_the_starting_surface": {"r²SCAN+rVV10": 1.04, "RPBE": 1.07, "rev-vdW-DF2": 1.13, "HSE06": 1.15}, "methods_on_its_sign": "they agree"}], "the_modified_layer": {"about": "All in r²SCAN+rVV10, as means over each group. For the surface's own atoms, two numbers are the values before and after the modification. Bonds are judged by distance. A back bond joins two of the starting surface's atoms, other than H and terminal groups, and counts as broken once it's 25% longer or another atom has gone into it. ICOHP (more negative for a stronger covalent bond, and not a bond energy) and the bond order ICOBI come from our DFT code's own, still provisional projection, and compare only between bonds of the same elements. Bader's charges are left out where their basins are in doubt. Löwdin's depend on the projection, and show only trends.", "added_atoms": [{"atoms": "2 Cl, bonded to 1 Zr", "height_over_those_Å": 2.22, "Bader_charge_e": -0.73, "Löwdin_charge_e": -0.43, "Cl–Zr": {"length_Å": 2.598, "ICOHP_eV": -3.18, "ICOBI": 0.51}}, {"atoms": "2 Cl, bonded to 2 Zr", "height_over_those_Å": 1.95, "Bader_charge_e": -0.7, "Löwdin_charge_e": -0.36, "Cl–Zr": {"length_Å": 2.687, "range_Å": [2.57, 2.94], "ICOHP_eV": -2.71, "ICOBI": 0.43}}], "lowest_and_highest_added_atom_over_the_starting_top_Å": [-0.15, 0.09], "mean_distance_to_the_nearest_like_added_atom_Å": {"Cl": 4.06}, "the_surface's_atoms": [{"atoms": "6 Zr, bonded to 1 Cl of the added atoms", "rise_Å": -0.04, "Bader_charge_e": [2.68, 2.65], "change_of_Löwdin_charge_e": -0.06, "back_bonds_an_atom": {"before": 7.0, "kept": 5.8, "lost_in_the_exchange": 1.2}, "kept_back_bonds": {"to": "O", "length_Å": [2.173, 2.156], "ICOHP_eV": [-3.94, -4.08], "ICOBI": [0.526, 0.542]}}], "broken_back_bonds_in_the_cell": 0}, "levels_eV": {"about": "The edges are the highest filled and lowest empty levels on the mesh, from the vacuum over the top face. The whole slab's are often states of its untreated back, so the upper half's take only levels with a third or more of their weight above about the starting slab's middle, and can jump by 1 eV or more as a level crosses that share. They are a thin slab's, which may be surface states, and aren't the bulk's ionisation energy or electron affinity.", "edges": {"r²SCAN+rVV10": {"before": {"whole_slab": [-6.5, -2.13], "upper_half": [-6.5, -2.13]}, "after": {"whole_slab": [-7.19, -3.2], "upper_half": [-7.19, -3.2]}}, "HSE06": {"before": {"whole_slab": [-7.2, -1.72], "upper_half": [-7.2, -1.72]}, "after": {"whole_slab": [-7.83, -2.81], "upper_half": [-7.83, -2.81]}}}, "rise_of_the_vacuum_level_over_the_held_atoms'_potential": {"r²SCAN+rVV10": 1.06, "RPBE": 1.07, "rev-vdW-DF2": 1.01, "HSE06": 1.08}}, "other_structures": {"others_that_r²SCAN+rVV10_relaxed_to_within_0.01_to_0.2_eV_a_cell": 0, "some_with_other_sites_or_bonds (which needn't be the next lowest)": [{"r²SCAN+rVV10_energy_above_this_one_eV_a_cell": 0.21, "added_atoms": "3 Cl bonded to 2 Zr; 1 Cl bonded to 1 Zr. Broken bonds of the surface's own: 0."}, {"r²SCAN+rVV10_energy_above_this_one_eV_a_cell": 0.6, "added_atoms": "4 Cl bonded to 2 Zr. Broken bonds of the surface's own: 1."}]}, "structure": {"about": "Relaxed in r²SCAN+rVV10, in Cartesian Å, and without its 80 deepest atoms.", "cell": [[11.97, 0.0, 0.0], [-4.981, 11.115, 0.0], [0.0, 0.0, 30.0]], "added": ["Cl -2.90 10.64 12.52", "Cl 2.48 7.07 12.50", "Cl 8.17 3.38 12.49", "Cl 0.47 2.63 12.28"], "others": ["H 1.07 9.46 12.50", "H 6.71 5.74 12.48", "O 1.08 10.02 11.71", "O 6.72 6.32 11.71", "O 4.05 9.20 11.06", "O -2.28 5.51 11.05", "O 3.38 1.79 11.05", "O 4.14 5.31 10.89", "O 9.77 1.61 10.85", "O -1.47 8.99 10.79", "O 5.83 1.55 10.78", "O 6.51 8.95 10.78", "Zr -0.60 11.01 10.73", "Zr -1.31 3.64 10.72", "O 0.17 5.24 10.72", "Zr 5.06 7.32 10.71", "Zr 5.26 10.76 10.38", "Zr 4.59 3.35 10.36", "Zr -1.05 7.04 10.33", "Zr -3.55 9.49 10.30", "Zr 2.08 5.79 10.28", "Zr 7.72 2.08 10.28", "O 0.25 0.22 10.14", "Zr 2.22 9.19 10.07", "Zr 7.86 5.49 10.06", "Zr 1.58 1.76 10.04", "O 6.54 3.92 10.02", "O 0.91 7.62 10.01", "O 8.11 0.07 9.68", "O 2.46 3.78 9.67", "O -3.20 7.48 9.67", "O 3.35 7.36 9.44", "O 8.98 3.67 9.43", "O -2.31 11.07 9.43", "O -0.18 2.87 9.23", "O 0.50 10.34 9.18", "O 6.14 6.64 9.17", "O 5.20 10.31 8.44"]}, "run_times": ["r²SCAN+rVV10 relaxation of the starting surface in our DFT code, with other functionals' single points (126 atoms): 609 s on 16 vCPUs (AMD EPYC).", "r²SCAN+rVV10 relaxations of a gas in our DFT code, with other functionals' single points, 5 runs (2 to 3 atoms): 29 to 800 s each on 8 vCPUs (AMD EPYC).", "r²SCAN+rVV10 relaxations with the treatment undone, in our DFT code (126 atoms): 436 s on 16 vCPUs (AMD EPYC).", "HSE06 single points in our DFT code, from r²SCAN+rVV10's states, 2 runs (122 to 126 atoms): 54 to 55 s each on one H200.", "basin hopping on the learned potentials PET-MAD-XS and PET-MAD-S (1.6), 2 runs (122 atoms): 1,247 to 1,489 s each on 16 vCPUs (AMD EPYC).", "r²SCAN+rVV10 relaxations of a coverage's candidates in our DFT code, with other functionals' single points (122 atoms): 2,148 s on 16 vCPUs (AMD EPYC).", "relaxations with a learned potential, and not DFT, 2 runs (122 atoms): 2 s each on one shared H100.", "a look for atoms to remove, on the learned potential PET-MAD-S (1.6): 1 s on 16 vCPUs (AMD EPYC)."]}